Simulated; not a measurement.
{"material": "amorphous SiO₂/largely crystalline HfO₂ with an oxide layer of 50% La and 50% Ra", "family": "dipole layers between amorphous silica and largely crystalline hafnia", "design": {"dopant": "La", "codopant": "Ra", "share": 50}, "added_cations_1e14_per_cm2": {"La": 3.63, "Ra": 3.63}, "method": "Learned potentials made this structure. NEP89 quenched the two films, and PET-MAD relaxed them, and then, with every mass set to 25 u, melted the middle of the stack at 5000 K, held it at 3200 K for 4.5 ps, cooled it to 1400 K in 9 ps and then to 100 K, and relaxed it. r²SCAN at 500 eV (PAW, Γ point, dipole correction) then relaxed it for up to 12 steps, towards 0.12 eV/Å. Atoms tagged 0 stayed where the potentials put them, and those tagged 2 moved as one body. The undoped stacks' and crystalline oxides' values were calculated beforehand in the DFT code, with the same PAW files. A threshold shift is the vacuum step of a blank, which is the same stack with a layer of HfO₂, less this stack's.", "check_against_measurements": "This method missed its check: for six elements, differences between mean shifts were 0.32 V off, where 0.25 was allowed and predicting no change gives 0.44. That supports a large change's direction, and not its size. The other quantities are unchecked. No measured shift was compared for Ra.", "limits": "There is no silicon channel, gate metal or fixed charge, and the layer was put at the interface by hand. The potentials have no explicit long-range electrostatics. PET-MAD's energies favour large dipoles more than r²SCAN's do, so it probably exaggerates differences between layers. The slab's free faces can set its gap. The melt's height is fixed by an assumed volume for each oxide, which the added thickness mostly repeats.", "note": "This is one small glass. Its step scatters from glass to glass by 0.6 to 1.2 V, depending on the layer, so only the mean of many is a prediction. A state's shares are as the DFT code divides it among the atoms, and another division would give other shares.", "zero_of_the_shifts": "The blank only adds HfO₂ to HfO₂, which should shift nothing, yet its vacuum step lies 0.26 ± 0.05 V from that of the stack with no layer, for an unknown cause. So the zero of these shifts is unsure by about that much, and those from the blank were mostly more negative than the measured ones.", "threshold_shift_of_all_cells_V": {"mean": -1.103, "standard_error": 0.084, "cells": 127, "mean_from_the_stack_with_no_layer": -0.842}, "r2SCAN": {"vacuum_step_hafnia_less_silica_eV": -0.862, "slab_gap_eV": 4.04, "highest_filled_state_shares": {"O": 0.93, "Si": 0.0, "Hf": 0.03, "Ra": 0.04, "La": 0.01}, "lowest_empty_state_shares": {"O": 0.4, "Si": 0.0, "Hf": 0.6, "Ra": 0.0, "La": 0.0}, "threshold_shift_V": -0.165, "largest_force_left_eV_per_angstrom": 0.098, "dopants": {"La": {"effective_coordination_number": 4.85, "oxygen_bond_angstrom": 2.411, "share_of_its_oxygens_on_Si": 0.33, "share_of_its_oxygens_on_Hf": 0.67}, "Ra": {"effective_coordination_number": 6.74, "oxygen_bond_angstrom": 2.847, "share_of_its_oxygens_on_Si": 0.44, "share_of_its_oxygens_on_Hf": 0.59}}, "Si_O_Si_bridges": 44, "oxygens_on_one_Si": 8, "O_O_bonds": 0}, "structure_from_the_learned_potentials": {"cell_angstrom": [10.5, 10.5, 30.0], "elements": "O Si O Si O O O O O O Si O Si O O O O Si O Si O O O Si O O Si O O O O Si Si Si O O Si O Si O O O O O O O Si Si Si O Si O Si Si O Si O O O O Si O Si Si O O O O O O Si O O Hf O O O O O O O Hf O O Hf O O Hf Hf Hf Hf O O O O O Hf O O O O O Hf O Hf Hf Hf O Hf O Hf Hf O O O Hf O Hf Hf O O O O Hf O O O O O O Hf O O Hf O O Hf O O Hf Hf O O O Ra Ra O O Ra O Ra O O O La La O O La La O O", "tags": "100011000101101101011011100110011111000111001110001001111000010000000100112112122211122211122211212112212121122112112112212212222112221121122211111111111111111111", "positions_angstrom": [[0.694, 1.558, 10.953], [8.499, 0.38, 6.592], [6.005, 5.307, 8.184], [9.253, 5.872, 7.127], [6.87, 2.152, 12.409], [6.876, 3.519, 10.154], [2.183, 1.842, 8.373], [8.112, 10.235, 8.035], [0.698, 2.908, 6.452], [6.456, 9.0, 9.621], [9.8, 2.844, 7.3], [9.394, 8.085, 10.982], [1.067, 2.268, 9.488], [5.594, 0.103, 7.566], [1.722, 3.664, 10.077], [9.503, 3.595, 11.865], [1.512, 9.627, 8.041], [8.751, 7.849, 12.516], [10.091, 1.973, 8.636], [9.005, 6.816, 9.991], [4.379, 4.107, 9.929], [7.318, 10.379, 5.58], [6.307, 0.985, 9.898], [3.013, 4.383, 10.824], [9.493, 8.577, 13.712], [7.854, 5.862, 6.295], [1.434, 7.113, 6.278], [2.954, 8.008, 12.581], [2.835, 8.463, 9.992], [1.994, 0.681, 6.012], [9.397, 4.352, 7.666], [3.346, 7.446, 11.155], [6.476, 7.884, 10.771], [9.797, 2.025, 11.651], [0.714, 5.206, 13.002], [8.088, 5.703, 15.627], [5.011, 2.874, 6.377], [5.503, 6.865, 6.077], [4.252, 7.87, 6.085], [9.969, 5.631, 10.5], [5.002, 7.31, 11.096], [7.145, 8.273, 12.249], [9.069, 6.907, 8.391], [4.816, 9.271, 5.369], [7.392, 6.616, 10.299], [3.366, 4.012, 12.36], [7.917, 1.877, 13.69], [2.5, 8.381, 8.433], [2.096, 2.129, 6.768], [8.59, 2.023, 6.57], [7.595, 4.195, 15.736], [5.71, 4.23, 5.796], [5.738, 3.947, 9.061], [9.944, 5.156, 12.073], [8.178, 3.326, 14.419], [7.137, 2.031, 10.779], [8.763, 6.173, 12.7], [1.685, 7.072, 7.897], [0.053, 6.23, 6.159], [9.991, 10.393, 6.286], [1.025, 9.971, 6.511], [7.509, 0.799, 14.747], [6.66, 10.376, 8.748], [6.28, 5.552, 6.583], [3.852, 8.416, 7.552], [5.303, 1.534, 5.495], [3.381, 3.003, 6.343], [5.571, 2.79, 7.922], [1.128, 8.597, 5.683], [8.636, 1.483, 10.673], [5.718, 0.02, 5.943], [2.946, 6.941, 5.592], [9.746, 5.478, 18.738], [8.308, 4.003, 19.052], [6.367, 9.163, 22.811], [6.355, 10.032, 18.972], [2.251, 2.783, 17.57], [6.364, 3.916, 22.812], [0.976, 0.195, 20.758], [8.117, 3.59, 24.623], [8.116, 8.842, 24.624], [4.614, 5.031, 23.106], [3.415, 5.698, 15.795], [0.555, 4.781, 16.379], [9.766, 6.514, 20.496], [9.865, 9.164, 22.808], [1.123, 1.148, 24.571], [8.115, 10.279, 23.098], [1.138, 9.423, 18.847], [3.002, 6.39, 20.441], [2.73, 0.803, 16.478], [9.868, 1.19, 22.617], [4.617, 1.148, 24.57], [2.863, 3.917, 22.813], [1.098, 5.57, 20.894], [1.348, 7.582, 17.71], [4.617, 10.278, 23.099], [4.894, 7.468, 20.208], [1.114, 3.588, 24.631], [4.585, 1.467, 16.515], [8.355, 8.684, 17.21], [6.366, 6.44, 22.621], [2.865, 7.694, 24.203], [9.683, 0.167, 18.793], [2.865, 2.441, 24.198], [2.819, 7.525, 16.372], [9.866, 2.444, 24.199], [4.554, 5.097, 21.028], [1.099, 4.342, 18.183], [1.111, 8.841, 24.625], [1.116, 5.029, 23.106], [9.784, 1.285, 20.45], [4.664, 10.494, 20.961], [2.868, 1.194, 22.611], [6.549, 4.966, 18.855], [4.35, 9.203, 19.293], [4.611, 3.588, 24.627], [6.313, 6.112, 20.48], [6.341, 1.062, 20.41], [9.869, 3.913, 22.812], [8.109, 1.151, 24.568], [2.828, 5.177, 18.828], [1.122, 6.401, 24.575], [1.114, 10.28, 23.098], [8.175, 10.444, 20.938], [2.87, 6.444, 22.618], [2.864, 9.169, 22.816], [9.865, 6.44, 22.621], [8.118, 6.4, 24.576], [2.55, 8.302, 19.962], [8.262, 9.151, 19.105], [6.364, 1.191, 22.612], [4.617, 8.838, 24.624], [6.367, 7.692, 24.203], [1.021, 10.136, 16.952], [10.14, 8.29, 19.742], [9.866, 7.696, 24.2], [8.214, 5.102, 20.952], [7.8, 7.473, 20.125], [6.364, 2.443, 24.196], [8.118, 5.03, 23.103], [4.616, 6.398, 24.58], [3.176, 9.483, 15.405], [1.74, 1.71, 15.008], [9.749, 1.288, 16.274], [6.003, 9.561, 15.795], [8.102, 3.42, 17.107], [5.303, 2.353, 19.399], [2.893, 2.232, 20.308], [2.778, 5.993, 10.743], [5.791, 5.056, 13.045], [1.302, 7.537, 14.992], [5.991, 4.11, 15.562], [7.977, 2.376, 20.15], [4.712, 3.646, 17.456], [1.488, 9.279, 13.726], [9.434, 1.4, 13.118], [10.423, 2.962, 19.329], [9.857, 7.052, 16.22], [2.022, 4.209, 14.554], [2.946, 0.038, 18.599], [4.371, 8.244, 17.53]]}, "structure_after_r2SCAN": {"cell_angstrom": [10.5, 10.5, 30.0], "elements": "O Si O Si O O O O O O Si O Si O O O O Si O Si O O O Si O O Si O O O O Si Si Si O O Si O Si O O O O O O O Si Si Si O Si O Si Si O Si O O O O Si O Si Si O O O O O O Si O O Hf O O O O O O O Hf O O Hf O O Hf Hf Hf Hf O O O O O Hf O O O O O Hf O Hf Hf Hf O Hf O Hf Hf O O O Hf O Hf Hf O O O O Hf O O O O O O Hf O O Hf O O Hf O O Hf Hf O O O Ra Ra O O Ra O Ra O O O La La O O La La O O", "tags": "100011000101101101011011100110011111000111001110001001111000010000000100112112122211122211122211212112212121122112112112212212222112221121122211111111111111111111", "positions_angstrom": [[0.663, 1.454, 10.89], [8.499, 0.38, 6.592], [6.005, 5.307, 8.184], [9.253, 5.872, 7.127], [6.796, 2.026, 12.31], [6.884, 3.495, 10.126], [2.183, 1.842, 8.373], [8.112, 10.235, 8.035], [0.698, 2.908, 6.452], [6.487, 8.989, 9.632], [9.8, 2.844, 7.3], [9.402, 7.939, 11.006], [1.057, 2.238, 9.484], [5.594, 0.103, 7.566], [1.693, 3.627, 10.068], [9.39, 3.403, 11.746], [1.512, 9.627, 8.041], [8.702, 7.658, 12.5], [10.091, 1.973, 8.636], [8.99, 6.715, 9.981], [4.37, 4.101, 9.903], [7.318, 10.379, 5.58], [6.202, 0.985, 9.84], [2.996, 4.333, 10.804], [9.41, 8.334, 13.737], [7.854, 5.862, 6.295], [1.434, 7.113, 6.278], [3.002, 7.981, 12.536], [2.829, 8.419, 9.981], [1.994, 0.681, 6.012], [9.397, 4.352, 7.666], [3.356, 7.384, 11.13], [6.462, 7.805, 10.726], [9.718, 1.835, 11.539], [0.656, 4.899, 12.894], [7.926, 5.307, 15.491], [5.011, 2.874, 6.377], [5.503, 6.865, 6.077], [4.252, 7.87, 6.085], [9.916, 5.481, 10.434], [4.992, 7.209, 10.99], [7.115, 8.109, 12.23], [9.069, 6.907, 8.391], [4.816, 9.271, 5.369], [7.376, 6.543, 10.237], [3.334, 3.841, 12.294], [7.823, 1.597, 13.552], [2.5, 8.381, 8.433], [2.096, 2.129, 6.768], [8.59, 2.023, 6.57], [7.5, 3.782, 15.612], [5.71, 4.23, 5.796], [5.738, 3.947, 9.061], [9.878, 4.944, 11.988], [8.18, 2.994, 14.315], [7.098, 1.979, 10.707], [8.722, 5.976, 12.647], [1.685, 7.072, 7.897], [0.053, 6.23, 6.159], [9.991, 10.393, 6.286], [1.025, 9.971, 6.511], [7.339, 0.479, 14.52], [6.66, 10.376, 8.748], [6.28, 5.552, 6.583], [3.852, 8.416, 7.552], [5.303, 1.534, 5.495], [3.381, 3.003, 6.343], [5.571, 2.79, 7.922], [1.128, 8.597, 5.683], [8.559, 1.343, 10.527], [5.718, 0.02, 5.943], [2.946, 6.941, 5.592], [9.585, 4.91, 18.552], [8.142, 3.444, 18.886], [6.169, 8.608, 22.572], [6.179, 9.506, 18.715], [1.995, 2.243, 17.26], [6.166, 3.362, 22.573], [0.78, -0.369, 20.541], [7.919, 3.036, 24.384], [7.919, 8.287, 24.385], [4.417, 4.476, 22.867], [3.302, 5.179, 15.55], [0.405, 4.315, 16.132], [9.57, 5.978, 20.264], [9.668, 8.61, 22.569], [0.925, 0.593, 24.332], [7.917, 9.725, 22.859], [0.956, 8.881, 18.602], [2.803, 5.834, 20.206], [2.576, 0.335, 16.337], [9.671, 0.635, 22.378], [4.419, 0.593, 24.331], [2.665, 3.363, 22.574], [0.904, 5.03, 20.686], [1.221, 7.062, 17.463], [4.419, 9.724, 22.86], [4.698, 6.911, 20.0], [0.916, 3.034, 24.392], [4.396, 1.076, 16.308], [8.205, 8.187, 16.976], [6.168, 5.886, 22.382], [2.667, 7.14, 23.963], [9.493, -0.392, 18.564], [2.667, 1.887, 23.959], [2.705, 7.037, 16.138], [9.668, 1.889, 23.96], [4.353, 4.536, 20.789], [0.884, 3.812, 17.929], [0.913, 8.287, 24.386], [0.918, 4.474, 22.866], [9.591, 0.71, 20.207], [4.489, 9.936, 20.734], [2.67, 0.64, 22.372], [6.373, 4.407, 18.638], [4.169, 8.637, 19.067], [4.414, 3.034, 24.387], [6.112, 5.558, 20.243], [6.151, 0.504, 20.164], [9.671, 3.359, 22.573], [7.911, 0.597, 24.329], [2.611, 4.619, 18.593], [0.924, 5.846, 24.336], [0.917, 9.726, 22.858], [7.987, 9.871, 20.709], [2.672, 5.89, 22.379], [2.666, 8.614, 22.577], [9.667, 5.885, 22.382], [7.92, 5.845, 24.337], [2.366, 7.746, 19.724], [8.076, 8.593, 18.86], [6.166, 0.636, 22.373], [4.419, 8.283, 24.385], [6.169, 7.137, 23.964], [0.837, 9.612, 16.721], [9.958, 7.727, 19.482], [9.668, 7.142, 23.961], [8.019, 4.554, 20.736], [7.61, 6.908, 19.878], [6.166, 1.888, 23.957], [7.92, 4.475, 22.864], [4.418, 5.843, 24.341], [3.109, 9.032, 15.342], [1.613, 0.981, 14.686], [9.559, 0.807, 16.118], [5.852, 9.241, 15.672], [7.993, 2.95, 16.941], [5.141, 1.807, 19.171], [2.696, 1.693, 20.073], [2.739, 5.936, 10.756], [5.785, 4.863, 13.048], [1.236, 7.142, 14.774], [5.906, 3.64, 15.406], [7.797, 1.818, 19.978], [4.564, 3.188, 17.252], [1.392, 9.114, 13.712], [9.331, 1.131, 12.949], [10.214, 2.382, 19.068], [9.749, 6.669, 15.904], [1.915, 3.716, 14.375], [2.779, -0.515, 18.365], [4.264, 7.668, 17.338]]}, "run_times": ["melt and quench of 2 cells with the learned potential PET-MAD, 64 runs (162 atoms): 2,928 to 5,736 s each on 4 vCPUs (AMD EPYC, Intel Xeon).", "r²SCAN relaxation, 128 runs (162 atoms): 255 to 2,929 s each on 16 vCPUs (AMD EPYC, Intel Xeon).", "HSE06 single point, 4 runs (162 atoms): 498 to 577 s each on 16 vCPUs (AMD EPYC)."]}